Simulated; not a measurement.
{"formula": "Fr2CrI4", "space_group": "I4/mmm", "property": "electric field gradients and quadrupole couplings", "method": {"name": "r²SCAN+U+rVV10 (U = 1 eV on Cr)", "program": "dft", "known_error": "In our tests on 74 crystals, none a known magnet or with a U, 83 quadrupole couplings lay typically 10% from the measured ones, but small ones can be far off, and in four salts with nearly degenerate d orbitals Fe's Mössbauer splittings were mostly 1.6 to 3 times too large."}, "notes": ["The gradients are for atoms at rest. Vzz is the tensor's principal value of largest size. A coupling is the size of eQVzz/h, for the isotope's tabulated quadrupole moment Q (Stone, IAEA, INDC(NDS)-0833, 2021). A site's number counts its element's sites in the structure's order.", "Spin–orbit coupling is left out, which can move the gradients at and beside I. In our tests it moved some heavy elements' by next to nothing, and Bi's in Bi₂Se₃ by over half.", "We haven't compared a gradient at Fr with measurement, so the known error doesn't cover it.", "The gradients are those of the magnetic state, whose order, uneven filling of the orbitals or slight distortion can give a site a gradient or an asymmetry that the structure's symmetry forbids. Where it makes a site's atoms differ, the largest is given. An NQR line leaves out the hyperfine field of that order, which would split it.", "The remaining notes are on the crystal's structure and ground state.", "Nearly all the compounds of Fr from which the hull is built are copies of like elements' compounds, so a missing competing phase is likelier than usual.", "r²SCAN+U+rVV10 can choose the wrong magnetic order, or give one to a crystal that really has none."], "caution": "Some of these results are doubtful; see the notes after them.", "structure": {"cell": {"a": 5.805, "c": 18.706}, "sites": [["Fr", "4e", 0, 0, 0.3588], ["Cr", "2a", 0, 0, 0], ["I", "4c", 0, 0.5, 0], ["I", "4e", 0, 0, 0.1512]], "relaxed_in": "r²SCAN+U+rVV10 (U = 1 eV on Cr)", "starting_structure": "a guess, made by putting other elements into another crystal's structure, with its cell estimated from like compounds, by learned potentials and a fit to DFT's volumes"}, "values": {"sites": {"Fr": {"Vzz_1e21_V_per_m2": 0.08, "asymmetry": 0.0}, "Cr": {"Vzz_1e21_V_per_m2": 2.45, "asymmetry": 0.0, "isotope": "53Cr", "quadrupole_coupling_size_MHz": 8.89, "highest_NQR_line_MHz": 4.45}, "I1": {"Vzz_1e21_V_per_m2": 38.9, "asymmetry": 0.1, "Vzz_axis": "at right angles to c (towards a neighbouring Cr)", "isotope": "127I", "quadrupole_coupling_size_MHz": 648, "highest_NQR_line_MHz": 194}, "I2": {"Vzz_1e21_V_per_m2": 27.1, "asymmetry": 0.0, "Vzz_axis": "along c (towards a neighbouring Cr)", "isotope": "127I", "quadrupole_coupling_size_MHz": 450, "highest_NQR_line_MHz": 135}}}, "ground_state": {"method": "r²SCAN+U+rVV10", "program": "dft", "energy_above_hull_meV_per_atom": 21, "magnetic_order": "ferromagnetic", "kind_of_order_is_decided_in_this_method": false}, "notes_on_the_results": {"notes": ["By Löwdin's projections, I1's p orbital along the axis of Vzz holds 1.69 electrons, and the two across it 1.93 each on average; I2's p orbital along the axis of Vzz holds 1.74 electrons, and the two across it 1.93 each on average. These counts move charge from anions to cations, so they compare only between sites with like neighbours, and to about 0.03 electron. In our tests such counts followed large changes of a gradient, but not always those of about 10%.", "At Fr and Cr, a coarser mesh of k-points may change the gradient by up to a quarter, or by 0.04 × 10²¹ V/m² where it is small.", "The remaining notes are on the crystal's structure and ground state.", "The magnetic order is undecided, since the lowest states are too close to rank with confidence.", "The Cr ions lie on a symmetry axis and, by a rough count from the net moment, may have their d level partly filled, and no run started from a Jahn–Teller distortion that alternates from ion to ion. So r²SCAN+U+rVV10 could have missed a gap that needs such a distortion, or an order of the orbitals or charges.", "The electrons with a U may settle in several states, and this is the lowest that a search found in this cell.", "The crystal comes out as a metal with its U, which suits insulators: a U favours moments, and an order of charges or orbitals that would open a gap can be missed."]}, "run_times": {"this_property": ["r²SCAN+U+rVV10 single point with electric field gradients, 2 runs (7 atoms, spin-polarised): 56 s (1,200 k-points) and 73 s (800 k-points) on 16 vCPUs (Intel Xeon).", "r²SCAN+U+rVV10 single point (7 atoms, 288 k-points, spin-polarised): 31 s on 16 vCPUs (Intel Xeon).", "Together these used 43 vCPU-minutes."]}}